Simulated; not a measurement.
{"formula": "Ba2AlNbO6", "space_group": "Fm-3m", "property": "point defect", "of": {"defect": "Nb on Al's site"}, "method": {"name": "r²SCAN supercell at one k-point, searched from several starting structures in PBEsol, relaxed in VASP, given its energies by single points in our DFT code, corrected for its size, and set against HSE06's band edges", "program": "VASP 6.6.1 for the supercells' structures, with our DFT code for their energies, our DFT code for the band edges and the permittivity, and pydefect 0.10.1 for the correction", "known_error": "This sort of defect wasn't checked systematically, but donors' levels deeper than 0.1 eV were 0.4 eV from measured ones on average, and anion vacancies' 0.6 eV; formation energies were 0.5 eV off for Schottky and Frenkel pairs, nearly all in halides, and a like calculation of neutral oxygen vacancies was 0.8 eV off. All those tests but the oxygen vacancies' had VASP's energies for the supercells, and not our DFT code's. The cells weren't relaxed again in our DFT code, which would usually change the energies only slightly. A capture's relaxation and emission peak are more sensitive to that."}, "notes": ["Where Nb has a partly filled d or f shell, its levels are less sure, since r²SCAN misplaces such a shell.", "The remaining notes are on the crystal's structure and ground state.", "In a wide-gap oxide of Ti, V, Nb, Ta, Mo or W, the gap in r²SCAN is typically 0 to 15% below the measured edge of absorption, by our tests."], "caution": "Some of these results are doubtful; see the notes after them.", "structure": {"cell": {"a": 7.976}, "sites": [["Ba", "8c", 0.25, 0.25, 0.25], ["Al", "4a", 0, 0, 0], ["Nb", "4b", 0.5, 0.5, 0.5], ["O", "24e", 0.2476, 0, 0]], "relaxed_in": "r²SCAN", "starting_structure": "a calculated one from the Alexandria database"}, "values": {"host_band_gap_eV": 4.49, "stable_charges": [2, 1, 0, -1], "further_charges_may_be_stable": true, "transition_levels": [{"charges": "+2/+1", "above_valence_band_eV": 3.72, "below_conduction_band_eV": 0.77}, {"charges": "+1/0", "above_valence_band_eV": 3.8, "below_conduction_band_eV": 0.69}, {"charges": "0/-1", "above_valence_band_eV": 3.87, "below_conduction_band_eV": 0.62}], "formation_energy_with_fermi_level_at_valence_band_top_eV": {"+2": -6.76, "+1": -3.04, "0": 0.76, "-1": 4.62}, "formation_energy_with_fermi_level_in_mid_gap_eV": -2.28, "growth_for_these_energies": {"favours_the_defect": "most", "chemical_potentials_from_elements_at_0_K_eV": {"Nb": -1.0, "Al": -2.15}, "in_equilibrium_with": ["the phases into which the crystal would decompose, in its place", "solid BaAl₂O₄ from the Materials Project", "solid Ba₅Nb₄O₁₅ from the Materials Project", "solid Ba₄AlNbO₈ (structure by analogy)", "solid Ba₇Nb₆O₂₁ (structure by analogy)"]}, "opposite_growth": {"chemical_potentials_from_elements_at_0_K_eV": {"Nb": -9.2, "Al": -7.07}, "in_equilibrium_with": ["the phases into which the crystal would decompose, in its place", "O₂ gas at 1000 K and 1 bar", "solid BaAl₂O₄ from the Materials Project", "solid Ba₅Nb₄O₁₅ from the Materials Project", "solid Ba₄AlNbO₈ (structure by analogy)"], "adds_to_formation_energy_eV": 3.28}, "unpaired_electrons": {"+2": 0, "+1": 1, "0": 2, "-1": 3}, "capture_of_a_carrier": {"charge_before": 1, "captures": "hole", "zero_phonon_line_eV": 3.72, "relaxation_energy_eV": 0.73, "mean_phonon_energy_meV": 91, "huang_rhys_factor": null, "classical_barrier_to_nonradiative_capture_eV": null, "emission_peak_if_radiative_eV": 2.99, "emission_width_at_300_K_eV": 0.63}}, "ground_state": {"method": "r²SCAN", "program": "our DFT code", "energy_above_hull_meV_per_atom": 10, "magnetic_order": "none"}, "notes_on_the_results": {"notes": ["Charges from +2 to −4 were calculated, in a supercell of 60 atoms whose images lie 9.8 Å apart. There, at one mean-value k-point, away from Γ, VASP relaxed 27 defect structures with PBEsol, and then, with r²SCAN, the best at each charge that the defect held. A relaxation stops, often at its first step in the second functional, once it is predicted to gain under 4 meV more in the first or 8 meV in the second, and that gain is counted. One that runs out of steps may have up to 50 meV left. The size correction (after Kumagai and Oba) uses a static permittivity of 28.", "Aligned by the mean electrostatic potential, HSE06's valence-band top lies 0.78 eV below r²SCAN's, and its conduction-band bottom 0.31 eV above r²SCAN's, whose gap is 3.40 eV with the supercell's settings. Unless it is said below, a deep level stays put while those edges move, so its depth changes by that edge's shift.", "The formation energies and levels are from single points in our DFT code with r²SCAN, at the same k-point, on the structures that VASP relaxed: the perfect cell's and the defect's at charges of +2, +1, 0, −1, −2, −3 and −4. The elements' energies are our DFT code's too, as the chemical potentials are. The structures, the spins, the orbitals that decide which states count and the relaxation that follows a capture are VASP's. So are r²SCAN's own gap and band edges above, and the energy by which the perfect crystal traps a carrier, which therefore compares only roughly with the energies here.", "It isn't clear whether one of its orbitals shifts with a band edge from r²SCAN to HSE06, which leaves its level (−1/−2), its level (−2/−3) and its level (−3/−4) unsettled.", "At a charge of +2, it has 6 O at 1.99 Å, where Al had 6 O at 1.97 Å. At a charge of +1, with one unpaired electron and 51% of the atoms' spin on one Nb, it has 6 O at 2.00 to 2.04 Å, where Al had 6 O at 1.97 Å. At a charge of 0, with two unpaired electrons and 46% of the atoms' spin on one Nb, it has 6 O at 2.04 Å, where Al had 6 O at 1.97 Å. At a charge of −1, with three unpaired electrons and 42% of the atoms' spin on one Nb, it has 6 O at 2.06 Å, where Al had 6 O at 1.97 Å. At a charge of −2, with two unpaired electrons and 46% of the atoms' spin on one Nb, it has 6 O at 2.05 Å, where Al had 6 O at 1.97 Å.", "These energies put the crystal 10 meV per atom above its competing phases of other formulas, which is within the functional's error, so it is taken as level with them, which narrows the chemical potentials' range or fixes them.", "At a charge of +1 the defect can capture a hole from the valence-band top, which frees 3.72 eV. The atoms then move, by 0.8 amu^½ Å in mass-weighted distance, and give 0.73 eV to phonons, so the emission peaks at 2.99 eV. Of that relaxation, 0.45 eV is the correction for the cell's size, mostly for the ions' polarisation beyond it. The motion and its forces are only those within the cell. By the forces that set off that motion, the phonons' mean energy is 91 meV. That makes the band 0.61 eV wide at half its height in the cold, and 0.63 eV at 300 K. The classical barrier to capture and the Huang–Rhys factor are too sensitive to the small forces that were left on the initial structure to be given. Any error in HSE06's gap passes into these energies. Stiff modes rule the phonons' mean energy, so a Huang–Rhys factor made from it would be a lower bound. This isn't the light of a transition within Nb's own d or f shells, which wasn't calculated. The hole is taken from its band's edge, though by this method it first traps itself in this crystal, by 0.30 eV, which would lower the zero-phonon line by as much. In our tests in GaN, this method's emission peaks were 0.15 to 0.9 eV too low.", "At a charge of −2, but for the move of the conduction-band bottom to HSE06's, electrons are bound hardly more deeply than in the perfect crystal, if at all, and may lie on the host. So that charge isn't counted. Whether a charge more negative than −1 is stable isn't known, since that turns on an energy that this method can't give.", "O₂ is taken as no richer than at 1000 K and 1 bar, and all else is at 0 K. With the Fermi level less than 3.38 eV above the valence-band top its energy is below zero, so it would form until it had pushed the Fermi level back.", "The charges +1 and 0 are stable by 0.04 eV at most, which is within this method's error, so they may not all be stable. Each charge's spin was chosen at a k-point that splits degenerate levels, and in PBEsol unless another came close there, so a higher one may be the true one. Only the nearest neighbours are listed, so longer bonds may be left out. In such a compound of Nb, HSE06's gap may be too wide as well as too narrow, and the levels' depths err with it. The edges' error also passes into the formation energies of charged states, and of those with a shallow or localised carrier.", "At one or more charges, the potentials at the distant atoms, on which the correction for the supercell's size is aligned, disagree among themselves. So that correction is unusually uncertain there, and the values that it's likeliest to spoil aren't given."]}, "run_times": {"this_property": ["Our DFT code, r²SCAN single point (10 atoms, 4×4×4 k-mesh): 4 s on 4 vCPUs (AMD EPYC).", "Our DFT code, HSE06 single point (10 atoms, 4×4×4 k-mesh): 10 s on 16 vCPUs (AMD EPYC).", "Our DFT code, r²SCAN single point with band energies (10 atoms, 5×5×5 k-mesh, bands at 4 k-points): 6 s on 4 vCPUs (AMD EPYC).", "Our DFT code, r²SCAN DFPT Γ-point phonons, permittivity and Born charges with their ground state (10 atoms, 4×4×4 k-mesh, further k-points of its own for the field's response): 22 s on 4 vCPUs (AMD EPYC).", "pydefect, finite-size charge corrections, 29 runs: 2 to 3 s each on 4 vCPUs (AMD EPYC), summing to 59 s.", "Our DFT code, r²SCAN single point, 8 runs (60 atoms, 1 k-point): from 41 s (charged cell) to 2.3 min (spin-polarised, charged cell) on 4 vCPUs (Intel Xeon), summing to 12 min.", "Its runs, timed or not, include those on the perfect crystal, and any on an element, but not those behind its hull of competing phases."]}}